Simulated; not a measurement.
{"formula": "La2Pt4Al3Si", "space_group": "P-4m2", "property": "electron–phonon coupling and superconductivity", "method": {"name": "An attempt at harmonic phonons and their coupling to the electrons by linear response in PBEsol, with spin–orbit coupling, and then at the isotropic Eliashberg equations, with an assumed μ* of 0.13, the conventional value (arXiv:cond-mat/9604124), which we take at the phonons' root mean square energy", "program": "dft"}, "notes": ["The second relaxation has no spin–orbit coupling.", "It's in PBEsol since we don't run r²SCAN's linear response with spin–orbit coupling."], "caution": "Some of these results are doubtful; see the notes after them.", "structure": {"cell": {"a": 4.329, "c": 10.224}, "sites": [["La", "2g", 0, 0.5, 0.2564], ["Pt", "1a", 0, 0, 0], ["Pt", "1b", 0.5, 0.5, 0], ["Pt", "2g", 0, 0.5, 0.6246], ["Al", "1c", 0.5, 0.5, 0.5], ["Al", "2g", 0, 0.5, 0.8731], ["Si", "1d", 0, 0, 0.5]], "relaxed_in": "r²SCAN", "starting_structure": "a calculated one from the Alexandria database"}, "values": {"electron_phonon_coupling_lambda": null, "superconducting_temperature_K": null}, "ground_state": {"method": "r²SCAN", "program": "dft", "energy_above_hull_meV_per_atom": 14, "magnetic_order": "none"}, "notes_on_the_results": {"notes": ["No value is given. Its phonons are real at the calculated wavevectors but come out imaginary between them, as they do in a crystal that is nearly unstable, or on a mesh that is too coarse. There were 2 runs, in which the phonons' mesh, the k-points and the Fermi surface's mesh stood for supercells of the following widths. At 12, 36 and 97 Å, some phonons came out imaginary between the calculated wavevectors, and λ was 0.55. At 16, 32 and 95 Å, the same happened. No larger mesh was tried, by our limits on a calculation's memory and time.", "The run's numbers follow all the same. They may be far off.", "The DFT code relaxed the crystal again in PBEsol, where its volume is 2.0% smaller. Linear response gave its harmonic phonons and their coupling to the electrons, with spin–orbit coupling, on a mesh that stands for a supercell 16 Å wide. The electrons' smearing of 0.4 eV, with which the phonons were calculated, can hide a weak charge-density wave. For the sums over the Fermi surface, the phonons and their coupling were interpolated onto a much denser mesh.", "Coupling: λ = 0.55, with 0.61 states per eV per atom at PBEsol's Fermi level. The phonons that couple have a logarithmic mean of 10.0 meV and a root mean square of 15.9 meV, so λ⟨ω²⟩ = 141 meV². That product goes inversely as the mass of the atoms that move, so it weighs light atoms most, and compares the strength of scattering only between crystals of like masses. The highest phonon is 41.8 meV.", "Phonons under 9.7 meV give half of λ. By wavevector, the 42% of the zone that couples most strongly gives half. The three lowest of the 30 branches give 31%. By the atoms that move, La gives 0.12, Pt gives 0.35, Al gives 0.08 and Si gives 0.02.", "Transition: the isotropic Eliashberg equations give 1.2 K with an assumed repulsion of μ* = 0.13 at the phonons' root mean square energy, 1.8 K with 0.10 and 0.69 K with 0.16. McMillan's formula gives 1.4 K, and Allen and Dynes's 1.4 K.", "The anisotropic equations, which let the gap vary over the Fermi surface as it can in a clean crystal, and follow the density of states away from the Fermi level, give 1.2 K. At a quarter of that temperature, the middle 90% of the states at the Fermi level have gaps of 0.14 to 0.23 meV, a spread of 46% of their mean.", "The coupling makes the electrons 1 + λ = 1.55 times as heavy, and with that their heat capacity over the temperature is γ = 22.28 mJ/(mol K²) per formula unit. The bands alone give a plasma energy of E = 3.6 eV and a Fermi speed of v = 0.40 × 10⁶ m/s, in the mean over directions. Without defects, the London penetration depth is then ħc√(1 + λ)/E = 67 nm. Mitrović's fit gives a superconducting gap of Δ = 0.178 meV for the isotropic transition, and so a coherence length of ħv/(πΔ(1 + λ)) = 301 nm.", "With an eighth of the points on the mesh for the Fermi surface, λ comes out within 1%, and the transition within 0.1 K. The full mesh's density of states is within 3% of the converged one. These numbers are from the run at 16, 32 and 95 Å. At q = (0, 0, 0.5), q = (0.5, 0, 0.5) and q = (0.5, 0.5, 0.5) in the reciprocal axes of the cell that is given, where a distortion would double the primitive cell, the phonons are merely interpolated, so an instability there could be missed. The usual correction of the interpolated phonons, from a finer mesh of k-points, couldn't be had, so they are interpolated plainly, which can put λ a fifth or more off."], "on_the_method": {"known_error": "In our tests on 11 heavy superconductors it gave 0.4 to 3.4 times the measured transition temperatures, and typically 0.8 times. Those runs had passed the checks that this one failed."}}, "run_times": {"this_property": ["PBEsol single point, 2 runs (10 atoms): 9 s (64 k-points) and 19 s (486 k-points) on 4 vCPUs (Intel Xeon).", "PBEsol relaxation (10 atoms, 196 k-points, 5 steps): 29 s on 4 vCPUs (Intel Xeon).", "PBEsol relaxation (10 atoms, 486 k-points, 5 steps): 9 s on 16 vCPUs (Intel Xeon).", "PBEsol+SOC DFPT electron–phonon coupling with its ground state, Boltzmann resistivity and Eliashberg equations, 2 runs (10 atoms): 78 min (128 k-points, 16-point q-mesh, 3,456-point fine k- and q-mesh) and 2.6 h (216 k-points, 8-point q-mesh, 4,096-point fine k- and q-mesh) on 60 vCPUs (Intel Xeon).", "Together these used 233 vCPU-hours."]}}